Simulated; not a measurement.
{"formula": "TcC3O3Cl", "space_group": "I-43m", "property": "electric field gradients and quadrupole couplings", "method": {"name": "r²SCAN+rVV10", "program": "dft", "known_error": "In our tests on 74 crystals, 83 quadrupole couplings of various elements lay typically 10% from the measured ones, and within 25% four times in five, though small ones can be far off."}, "notes": ["The gradients are for atoms at rest. Vzz is the tensor's principal value of largest size. A coupling is the size of eQVzz/h, for the isotope's tabulated quadrupole moment Q (Stone, IAEA, INDC(NDS)-0833, 2021).", "The remaining notes are on the crystal's structure and ground state.", "In a crystal of molecules, the gap in r²SCAN+rVV10 was typically 35 to 45% narrower than by G₀W₀ in our tests."], "structure": {"cell": {"a": 10.113}, "sites": [["Tc", "8c", 0.1349, 0.1349, 0.1349], ["C", "24g", 0.1368, 0.1368, 0.3216], ["O", "24g", 0.1387, 0.1387, 0.435], ["Cl", "8c", 0.382, 0.382, 0.382]], "relaxed_in": "r²SCAN+rVV10", "starting_structure": "a calculated one from the Materials Cloud three-dimensional crystals database, as copied in the data set Massive Atomic Diversity"}, "values": {"sites": {"Tc": {"Vzz_1e21_V_per_m2": -0.77, "asymmetry": 0.0, "isotope": "99Tc", "quadrupole_coupling_size_MHz": 2.41, "highest_NQR_line_MHz": 0.402}, "C": {"Vzz_1e21_V_per_m2": -6.21, "asymmetry": 0.02}, "O": {"Vzz_1e21_V_per_m2": 0.75, "asymmetry": 0.71, "isotope": "17O", "quadrupole_coupling_size_MHz": 0.461, "highest_NQR_line_MHz": 0.128}, "Cl": {"Vzz_1e21_V_per_m2": -5.28, "asymmetry": 0.0, "Vzz_axis": "along ⟨111⟩", "isotope": "35Cl", "quadrupole_coupling_size_MHz": 10.4, "highest_NQR_line_MHz": 5.21}}}, "ground_state": {"method": "r²SCAN+rVV10", "program": "dft", "energy_above_hull_meV_per_atom": 131, "magnetic_order": "none"}, "notes_on_the_results": {"notes": ["Among the atoms of Cl, Vzz lies along 4 different directions.", "By Löwdin's projections, Cl's p orbital along the axis of Vzz holds 1.88 electrons, and the two across it 1.79 each on average. These counts move charge from anions to cations, so they compare only between sites with like neighbours, and to about 0.03 electron. In our tests an imbalance of under 0.2 electron followed the gradient poorly."]}, "run_times": {"this_property": ["r²SCAN+rVV10 single point with electric field gradients (32 atoms, 5×5×5 k-mesh): 24 s on 16 vCPUs (Intel Xeon).", "r²SCAN+rVV10 single point (32 atoms, 5×5×5 k-mesh): 20 s on 16 vCPUs (Intel Xeon).", "Together these used 12 vCPU-minutes."]}}